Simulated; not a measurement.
{"material": "5 layers of WSe₂, stacked as AbA BcB CaC AbA CaC", "series": ["5 layers of WSe₂: the stacking changes"], "method": "Plane-wave PAW DFT in VASP, with static nuclei and a dipole correction, for a free-standing stack. It's relaxed in r²SCAN+rVV10 at 380 eV and 12×12 k-points, and again in each of rev-vdW-DF2, optB86b-vdW and LDA, on that method's own lattice. The lattice is the lone layer's. HSE06-D3(BJ) gives single points on the r²SCAN+rVV10 structures, at 350 eV and 6×6 k-points. Levels are generalised Kohn–Sham ones, on the mesh and the lines of symmetry, or for HSE06 on its mesh and at the main method's edges and valleys. Spin–orbit coupling is left out unless it's named, and starts with spin were tried in r²SCAN+rVV10. Each layer's type of structure is assumed, and it may never have been made in that form. The stacking is chosen, and keeps its threefold symmetry. It needn't be the lowest. The FFT grids are set by hand, so that compared runs share them, and VASP warns wherever one is under its accurate size.", "definitions": "A stacking's letters are its planes' sites from the bottom, with capitals for the anions and a space between layers. Two layers are parallel if the sites run the same way from the first plane of each to its second. The binding energy is against the layers alone on the same lattice, per area of one interface, and a spacing is between the facing planes of atoms. The potential's step is the electrostatic potential in the vacuum above less that below, and so is positive where the dipole points up. An electron's vacuum level is that much higher below than above. The polarisation is the dipole per area, which is ε₀ times the step. The moved electrons are those that cross the middle of a gap as the layers are put together.", "known_errors": ["Against measurements, r²SCAN+rVV10's mean absolute error, as a share of their mean, is 16% for the steps of BN's and four dichalcogenides' parallel stacks of 2 to 6 layers (chiefly Wang et al., arXiv:2108.07659, and Cao et al., arXiv:2407.20303; 14 values, mostly too low; 18% in changes between like cases, with 13 of 16 the right way; mark met); 0.3% for hexagonal layers' lattice constants, against their bulk crystals' (11 values, mostly too high; 2.2% in changes between like cases, with 53 of 53 the right way; mark met); 1.6% for the distances between layers' middles, against their bulk crystals' (13 values, mostly too high; 3.4% in changes between like cases, with 67 of 67 the right way; mark met). The marks are our own, and were set beforehand.", "r²SCAN+rVV10's steps are 10% off measured ones in bilayers and 20% in thicker stacks, for BN and dichalcogenides. It puts MoS₂'s above those of WS₂, MoSe₂ and WSe₂, where the one study of all four puts it lowest.", "The LDA has no long-range dispersion. Its binding energies in an early sample of bilayers differ from r²SCAN+rVV10's by 34% (144 cases, mostly below, and 50% at worst).", "Band edges and gaps weren't checked against measurements. These methods' gaps, HSE06's included, are usually under a free layer's quasiparticle gap."], "layers": [{"layer": "WSe₂", "structure": "trigonal prismatic (H)", "r²SCAN+rVV10": {"own_lattice_constant_A": 3.303, "strain_percent": 0.0, "size_of_its_own_step_V": 0.0}}], "each_layer_against_the_one_below": ["parallel", "parallel", "parallel", "parallel"], "lattice_constant_A": {"r²SCAN+rVV10": 3.303, "rev-vdW-DF2": 3.299, "optB86b-vdW": 3.297, "LDA": 3.252}, "binding_energy_meV_per_A2": {"r²SCAN+rVV10": 21.88, "LDA": 12.45}, "spacings_from_the_bottom_A": {"r²SCAN+rVV10": [3.277, 3.27, 3.27, 3.278], "rev-vdW-DF2": [3.184, 3.184, 3.184, 3.184], "optB86b-vdW": [3.197, 3.196, 3.196, 3.197], "LDA": [3.079, 3.085, 3.085, 3.078]}, "potential's_step_mV": {"r²SCAN+rVV10": -97.9, "rev-vdW-DF2": -106.8, "optB86b-vdW": -101.9, "LDA": -131.5, "HSE06-D3(BJ)": -92.3}, "methods_agree_on_its_sign": "yes", "polarisation_pC_per_m": {"r²SCAN+rVV10": -0.867, "rev-vdW-DF2": -0.946, "optB86b-vdW": -0.902, "LDA": -1.164, "HSE06-D3(BJ)": -0.817}, "rise_of_the_mean_potential_at_the_atoms_from_each_layer_to_the_next_mV": {"r²SCAN+rVV10": [-40.2, -48.6, -47.7, 38.7], "rev-vdW-DF2": [-42.6, -53.3, -51.5, 40.7], "rev-vdW-DF2 with spin–orbit coupling": [-42.4, -52.9, -50.9, 40.2], "optB86b-vdW": [-41.2, -50.8, -49.2, 39.3], "LDA": [-52.2, -65.9, -62.8, 49.5], "HSE06": [-37.2, -45.9, -45.0, 35.9]}, "electrons_moved_up_across_each_gap_1e12_per_cm2": {"r²SCAN+rVV10": [1.34, 1.44, 1.46, -1.35]}, "gap_eV": {"r²SCAN+rVV10": 1.229, "rev-vdW-DF2": 1.034, "rev-vdW-DF2 with spin–orbit coupling": 0.88, "optB86b-vdW": 1.061, "LDA": 0.942, "HSE06": 1.625}, "valence_and_conduction_edges_against_the_vacuum_above_eV": {"r²SCAN+rVV10": [-5.059, -3.83], "rev-vdW-DF2": [-5.076, -4.043], "rev-vdW-DF2 with spin–orbit coupling": [-5.023, -4.143], "optB86b-vdW": [-5.04, -3.979], "LDA": [-5.049, -4.107], "HSE06": [-5.235, -3.61]}, "their_places": {"r²SCAN+rVV10": ["Γ, with 1%, 12%, 35%, 42% and 10% on the layers from the bottom", "0.56 of the way from Γ to K, with 24%, 38%, 26%, 10% and 3% on the layers from the bottom"], "rev-vdW-DF2 with spin–orbit coupling": ["Γ, with 1%, 10%, 34%, 44% and 11% on the layers from the bottom", "0.56 of the way from Γ to K, with 27%, 38%, 23%, 8% and 3% on the layers from the bottom"], "HSE06": ["Γ, with 2%, 13%, 36%, 40% and 10% on the layers from the bottom", "0.56 of the way from Γ to K, with 22%, 37%, 27%, 11% and 4% on the layers from the bottom"]}, "r²SCAN+rVV10_structure": {"cell_A": [[2.8606, -1.6516, 0.0], [2.8606, 1.6516, 0.0], [0.0, 0.0, 44.0]], "fractional_positions": {"Se": "0.0000 0.0000 0.1617; 0.0000 0.0000 0.2375; 0.3333 0.3333 0.3120; 0.3333 0.3333 0.3878; 0.6667 0.6667 0.4621; 0.6667 0.6667 0.5379; 0.0000 0.0000 0.6122; 0.0000 0.0000 0.6880; 0.6667 0.6667 0.7625; 0.6667 0.6667 0.8383", "W": "0.3333 0.3333 0.1996; 0.6667 0.6667 0.3499; 0.0000 0.0000 0.5000; 0.3333 0.3333 0.6501; 0.0000 0.0000 0.8004"}}, "run_times": ["r²SCAN+rVV10 relaxation in VASP, 3 runs (3 atoms): 64 to 112 s each on 8 vCPUs (AMD EPYC).", "r²SCAN+rVV10 relaxation in VASP (15 atoms): 1,361 s on 16 vCPUs (AMD EPYC).", "r²SCAN+rVV10 single point and bands in VASP (15 atoms): 304 s on 32 vCPUs (AMD EPYC).", "rev-vdW-DF2 relaxation in VASP, 2 runs (3 atoms): 71 to 74 s each on 8 vCPUs (AMD EPYC).", "rev-vdW-DF2 relaxation in VASP (15 atoms): 411 s on 16 vCPUs (AMD EPYC).", "rev-vdW-DF2 single point and bands in VASP (15 atoms): 200 s on 16 vCPUs (Intel Xeon).", "rev-vdW-DF2 single point and bands with spin–orbit coupling in VASP (15 atoms): 1,195 s on 32 vCPUs (AMD EPYC).", "optB86b-vdW relaxation in VASP, 2 runs (3 atoms): 71 to 81 s each on 8 vCPUs (AMD EPYC, Intel Xeon).", "optB86b-vdW relaxation in VASP (15 atoms): 435 s on 16 vCPUs (AMD EPYC).", "optB86b-vdW single point and bands in VASP (15 atoms): 384 s on 16 vCPUs (AMD EPYC).", "LDA relaxation in VASP, 2 runs (3 atoms): 26 to 29 s each on 8 vCPUs (AMD EPYC).", "LDA relaxation in VASP (15 atoms): 569 s on 16 vCPUs (AMD EPYC).", "LDA single point and bands in VASP (15 atoms): 340 s on 16 vCPUs (AMD EPYC).", "r²SCAN+rVV10 single points with spin in VASP (15 atoms): 1,182 s on 16 vCPUs (AMD EPYC).", "r²SCAN+rVV10 single points of the layers, together and alone, in VASP (15 atoms): 584 s on 16 vCPUs (Intel Xeon).", "HSE06-D3(BJ) single point in VASP (15 atoms): 1,105 s on 32 vCPUs (AMD EPYC)."]}